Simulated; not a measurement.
{"formula": "Ti5Mn3", "space_group": "P4/mmm", "property": "orbital make-up of the electronic states", "method": {"name": "r²SCAN, with Löwdin's projections of the states", "program": "our DFT code", "known_error": "In our tests on 61 crystals, our DFT code and VASP agreed within 0.05 eV on a centre and 1 point on a share nine times in ten, but another choice of orbitals often changes a share by 10 to 60% of itself, and typically moves a centre by 0.1 eV, or by 0.3 for an early metal's d and 0.7 for a metal's p."}, "notes": ["Our DFT code projects the states on free atoms' orbitals, made orthogonal by Löwdin's method, and our own script averages over energy, so counts and shares are approximate.", "A shell's centre is the mean energy of the middle 80% of its filled states, over all its element's atoms, and its marks are the means around their 10% and 90% points. Its count includes its share of the bonds, so a formally empty shell has one too.", "Energies are from the Fermi level, and states are counted down to −12 eV, or −17 for Ti 3d. A shell may have gaps between its marks, so its centre is a mean and needn't be a level. Weight in a distant band can pull a mark far out, and the centre too.", "Densities of states are of both spins, and are converged to about 5%, except beside narrow peaks and in dips. Those at the Fermi level are averaged over about 0.1 eV, so beside a steep edge they take in its tail.", "The rest of the states lies in shells that aren't named, such as most elements' outer s, or in no orbital, as between the atoms. Most metals' empty p shells aren't projected on, so their neighbours' counts and shares take in part of that weight.", "The remaining notes are on the crystal's structure and ground state.", "r²SCAN can give a metal moments that are too large, or that the real one lacks, and can choose the wrong order."], "values": {"filled_shells": {"Ti 3d": {"electrons_per_atom": 2.9, "centre_eV": -1.65, "lower_mark_eV": -3.1, "upper_mark_eV": -0.4}, "Mn 3d": {"electrons_per_atom": 6.0, "centre_eV": -1.6, "lower_mark_eV": -2.8, "upper_mark_eV": -0.5}}, "states_at_the_fermi_level_per_eV_per_atom": 0.7, "mean_states_per_eV_per_atom_in_ranges_from_the_fermi_level": {"−1.5 to 0 eV": 1.48, "−0.3 to 0 eV": 0.88, "0 to 0.3 eV": 0.59, "0 to 1.5 eV": 0.84}, "shares_at_the_fermi_level_percent": {"Ti 3d": 45, "Mn 3d": 38, "the rest": 17}, "states_at_the_fermi_level_per_eV_per_atom_of_its_element": {"Ti 3d": 0.51, "Mn 3d": 0.72}}, "structure": {"cell": {"a": 3.021, "c": 12.645}, "sites": [["Ti", "1a", 0, 0, 0], ["Ti", "2g", 0, 0, 0.2288], ["Ti", "2h", 0.5, 0.5, 0.3888], ["Mn", "1b", 0, 0, 0.5], ["Mn", "2h", 0.5, 0.5, 0.121]], "relaxed_in": "r²SCAN", "starting_structure": "a calculated one from the Alexandria database"}, "ground_state": {"method": "r²SCAN", "program": "our DFT code", "energy_above_hull_meV_per_atom": 24, "magnetic_order": "ferrimagnetic"}, "notes_on_the_results": {"notes": ["Within 1.5 eV of the Fermi level the density of states, per eV and atom and averaged over about 0.1 eV, is highest (2.09) at −1.20 eV. It stays above half of that from −2.88 to −0.38 eV, which reaches beyond those 1.5 eV. Within 1.5 eV of the Fermi level it is lowest (0.48) at +0.30 eV."]}, "run_times": {"this_property": ["Our DFT code, r²SCAN single point with density of states (8 atoms, 432 k-points, 2,904-point k-mesh for the density of states, spin-polarised): 42 s on 16 vCPUs (AMD EPYC)."]}}